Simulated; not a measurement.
{"series": "Ions by the loss of NH2 from Ti(NH2)₄₋ₙ(NMe2)ₙ, in the gas", "what_changes": "the number of NH2 ligands that NMe2 replaces, n", "about": "These values are gathered from the members' own records, and the series may have further members that aren't given here. A pair of members is compared in the methods that have both. The methods disagree on it if two put it in opposite orders, each by more than any stated margin, and it's otherwise too close to tell if one is within that margin. Signs are counted likewise. A percentage is null where the mean size is within the margin. Agreement between methods doesn't show that they're right.", "quantities": [{"quantity": "the threshold at 0 K of dissociative attachment, with the electron on what is lost, in eV", "methods_and_checks": ["A threshold is the least energy that an electron has to bring for the parts at rest, with no barrier or resonance calculated, and a negative one means that the step gives out energy. Single points in PySCF, in a triple-zeta basis with diffuse functions (quadruple zeta for CCSD(T)), on ωB97X-D3(BJ) structures, with a shared spin–orbit shift and, unless the value is vertical, zero-point energy. A member may never have been made. Each ion has the lowest form that any start reached. Other isomers weren't searched for, and may lie lower. Thresholds of attachment aren't checked against measurements."], "members": [{"member": "e⁻ + Ti(NH2)4 → Ti(NH2)3 + NH2⁻", "ωB97M-V": 2.85, "PBE0-D3(BJ)": 2.98, "r²SCAN-D4": 3.12, "B2GP-PLYP-D3(BJ)": 3.08, "CCSD(T)": 3.07}, {"member": "e⁻ + Ti(NH2)3(NMe2) → Ti(NH2)2(NMe2) + NH2⁻", "ωB97M-V": 2.91, "PBE0-D3(BJ)": 3.03, "r²SCAN-D4": 3.15, "B2GP-PLYP-D3(BJ)": 3.16, "CCSD(T)": 3.14}, {"member": "e⁻ + Ti(NH2)2(NMe2)2 → Ti(NH2)(NMe2)2 + NH2⁻", "ωB97M-V": 2.99, "PBE0-D3(BJ)": 3.1, "r²SCAN-D4": 3.22, "B2GP-PLYP-D3(BJ)": 3.26}], "agreement": {"margin": 0.05, "all methods": {"on_each_member's_sign": {"agree": 3, "disagree": 0}, "on_each_pair's_order": {"agree": 2, "disagree": 0, "too_close_to_tell": 1}}, "PBE0-D3(BJ) against ωB97M-V": {"on_each_member's_sign": {"agree": 3, "disagree": 0}, "on_each_pair's_order": {"agree": 2, "disagree": 0, "too_close_to_tell": 1}, "mean_difference": 0.12, "mean_absolute_difference_as_percent_of_the_mean_size": 4.1, "mean_absolute_difference_in_changes_between_members_as_percent_of_their_mean_size": 14.3}, "r²SCAN-D4 against ωB97M-V": {"on_each_member's_sign": {"agree": 3, "disagree": 0}, "on_each_pair's_order": {"agree": 2, "disagree": 0, "too_close_to_tell": 1}, "mean_difference": 0.247, "mean_absolute_difference_as_percent_of_the_mean_size": 8.5, "mean_absolute_difference_in_changes_between_members_as_percent_of_their_mean_size": 28.6}, "B2GP-PLYP-D3(BJ) against ωB97M-V": {"on_each_member's_sign": {"agree": 3, "disagree": 0}, "on_each_pair's_order": {"agree": 3, "disagree": 0}, "mean_difference": 0.25, "mean_absolute_difference_as_percent_of_the_mean_size": 8.6, "mean_absolute_difference_in_changes_between_members_as_percent_of_their_mean_size": 28.6}, "CCSD(T) against ωB97M-V": {"on_each_member's_sign": {"agree": 2, "disagree": 0}, "on_each_pair's_order": {"agree": 1, "disagree": 0}, "mean_difference": 0.225, "mean_absolute_difference_as_percent_of_the_mean_size": 7.8, "mean_absolute_difference_in_changes_between_members_as_percent_of_their_mean_size": 16.7}}}, {"quantity": "the threshold at 0 K of dissociative ionisation, in eV", "methods_and_checks": ["A threshold is the least energy that an electron has to bring for the parts at rest, with no barrier or resonance calculated, and a negative one means that the step gives out energy. Single points in PySCF, in a triple-zeta basis with diffuse functions (quadruple zeta for CCSD(T)), on ωB97X-D3(BJ) structures, with a shared spin–orbit shift and, unless the value is vertical, zero-point energy. A member may never have been made. Each ion has the lowest form that any start reached. Other isomers weren't searched for, and may lie lower. The check that follows covers only the members that are marked as within it. On 16 measured thresholds of dissociative ionisation (of halomethanes, three hydrides and three carbonyls), ωB97M-V is off by a mean of 0.25 eV (2.1%), which passes the limit of 3% that was set beforehand, as do its trends."], "members": [{"member": "e⁻ + Ti(NH2)4 → Ti(NH2)3⁺ + NH2 + 2 e⁻", "ωB97M-V": 10.01, "PBE0-D3(BJ)": 9.89, "r²SCAN-D4": 9.84, "B2GP-PLYP-D3(BJ)": 9.99, "CCSD(T)": 10.18}, {"member": "e⁻ + Ti(NH2)3(NMe2) → Ti(NH2)2(NMe2)⁺ + NH2 + 2 e⁻", "ωB97M-V": 9.74, "PBE0-D3(BJ)": 9.6, "r²SCAN-D4": 9.56, "B2GP-PLYP-D3(BJ)": 9.67, "CCSD(T)": 9.88}, {"member": "e⁻ + Ti(NH2)2(NMe2)2 → Ti(NH2)(NMe2)2⁺ + NH2 + 2 e⁻", "ωB97M-V": 9.6, "PBE0-D3(BJ)": 9.45, "r²SCAN-D4": 9.4, "B2GP-PLYP-D3(BJ)": 9.48}], "agreement": {"margin": 0.05, "all methods": {"on_each_member's_sign": {"agree": 3, "disagree": 0}, "on_each_pair's_order": {"agree": 3, "disagree": 0}}, "PBE0-D3(BJ) against ωB97M-V": {"on_each_member's_sign": {"agree": 3, "disagree": 0}, "on_each_pair's_order": {"agree": 3, "disagree": 0}, "mean_difference": -0.137, "mean_absolute_difference_as_percent_of_the_mean_size": 1.4, "mean_absolute_difference_in_changes_between_members_as_percent_of_their_mean_size": 7.3}, "r²SCAN-D4 against ωB97M-V": {"on_each_member's_sign": {"agree": 3, "disagree": 0}, "on_each_pair's_order": {"agree": 3, "disagree": 0}, "mean_difference": -0.183, "mean_absolute_difference_as_percent_of_the_mean_size": 1.9, "mean_absolute_difference_in_changes_between_members_as_percent_of_their_mean_size": 7.3}, "B2GP-PLYP-D3(BJ) against ωB97M-V": {"on_each_member's_sign": {"agree": 3, "disagree": 0}, "on_each_pair's_order": {"agree": 3, "disagree": 0}, "mean_difference": -0.07, "mean_absolute_difference_as_percent_of_the_mean_size": 0.7, "mean_absolute_difference_in_changes_between_members_as_percent_of_their_mean_size": 24.4}, "CCSD(T) against ωB97M-V": {"on_each_member's_sign": {"agree": 2, "disagree": 0}, "on_each_pair's_order": {"agree": 1, "disagree": 0}, "mean_difference": 0.155, "mean_absolute_difference_as_percent_of_the_mean_size": 1.6, "mean_absolute_difference_in_changes_between_members_as_percent_of_their_mean_size": 11.1}}}, {"quantity": "the threshold at 0 K of dissociative attachment, with the electron on what remains, in eV", "methods_and_checks": ["A threshold is the least energy that an electron has to bring for the parts at rest, with no barrier or resonance calculated, and a negative one means that the step gives out energy. Single points in PySCF, in a triple-zeta basis with diffuse functions (quadruple zeta for CCSD(T)), on ωB97X-D3(BJ) structures, with a shared spin–orbit shift and, unless the value is vertical, zero-point energy. A member may never have been made. Each ion has the lowest form that any start reached. Other isomers weren't searched for, and may lie lower. Thresholds of attachment aren't checked against measurements."], "members": [{"member": "e⁻ + Ti(NH2)4 → Ti(NH2)3⁻ + NH2", "note": "The methods disagree on the spin of Ti(NH2)3⁻: the triplet is lower in PBE0-D3(BJ) and B2GP-PLYP-D3(BJ), by up to 0.10 eV. The relaxed Ti(NH2)3⁻ is taken as the singlet in every method. In ωB97M-V, Ti(NH2)3⁻ is a mixture of spins (⟨S²⟩ is 0.34, against 0.00 for a pure singlet), and no energy is corrected for that.", "ωB97M-V": 3.66, "PBE0-D3(BJ)": 3.73, "r²SCAN-D4": 3.8, "B2GP-PLYP-D3(BJ)": 3.95, "CCSD(T)": 3.86}, {"member": "e⁻ + Ti(NH2)3(NMe2) → Ti(NH2)2(NMe2)⁻ + NH2", "note": "The methods disagree on the spin of Ti(NH2)2(NMe2)⁻: the triplet is lower in PBE0-D3(BJ) and B2GP-PLYP-D3(BJ), by up to 0.10 eV. The relaxed Ti(NH2)2(NMe2)⁻ is taken as the singlet in every method. In ωB97M-V, Ti(NH2)2(NMe2)⁻ is a mixture of spins (⟨S²⟩ is 0.36, against 0.00 for a pure singlet), and no energy is corrected for that.", "ωB97M-V": 3.65, "PBE0-D3(BJ)": 3.73, "r²SCAN-D4": 3.79, "B2GP-PLYP-D3(BJ)": 4.01, "CCSD(T)": 3.91}, {"member": "e⁻ + Ti(NH2)2(NMe2)2 → Ti(NH2)(NMe2)2⁻ + NH2", "note": "The singlet of Ti(NH2)(NMe2)2⁻ lies too close to its triplet to be sure of its spin.", "ωB97M-V": 3.69, "PBE0-D3(BJ)": 3.63, "r²SCAN-D4": 3.8, "B2GP-PLYP-D3(BJ)": 3.99}], "agreement": {"margin": 0.05, "all methods": {"on_each_member's_sign": {"agree": 3, "disagree": 0}, "on_each_pair's_order": {"agree": 0, "disagree": 0, "too_close_to_tell": 3}}, "PBE0-D3(BJ) against ωB97M-V": {"on_each_member's_sign": {"agree": 3, "disagree": 0}, "on_each_pair's_order": {"agree": 0, "disagree": 0, "too_close_to_tell": 3}, "mean_difference": 0.03, "mean_absolute_difference_as_percent_of_the_mean_size": 1.9, "mean_absolute_difference_in_changes_between_members_as_percent_of_their_mean_size": null}, "r²SCAN-D4 against ωB97M-V": {"on_each_member's_sign": {"agree": 3, "disagree": 0}, "on_each_pair's_order": {"agree": 0, "disagree": 0, "too_close_to_tell": 3}, "mean_difference": 0.13, "mean_absolute_difference_as_percent_of_the_mean_size": 3.5, "mean_absolute_difference_in_changes_between_members_as_percent_of_their_mean_size": null}, "B2GP-PLYP-D3(BJ) against ωB97M-V": {"on_each_member's_sign": {"agree": 3, "disagree": 0}, "on_each_pair's_order": {"agree": 0, "disagree": 0, "too_close_to_tell": 3}, "mean_difference": 0.317, "mean_absolute_difference_as_percent_of_the_mean_size": 8.6, "mean_absolute_difference_in_changes_between_members_as_percent_of_their_mean_size": null}, "CCSD(T) against ωB97M-V": {"on_each_member's_sign": {"agree": 2, "disagree": 0}, "on_each_pair's_order": {"agree": 0, "disagree": 0, "too_close_to_tell": 1}, "mean_difference": 0.23, "mean_absolute_difference_as_percent_of_the_mean_size": 6.3, "mean_absolute_difference_in_changes_between_members_as_percent_of_their_mean_size": null}}}]}